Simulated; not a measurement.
{"formula": "Li2CoSiO4", "space_group": "Pna2_1", "property": "band gap", "method": {"name": "HSE06, without phonons or spin–orbit coupling", "program": "dft", "known_error": "In our tests on 44 magnetic insulators of 3d metals, HSE06 missed the measured gap, mostly an edge of absorption, by 0.7 eV on average, and was usually too wide."}, "notes": ["Whether the gap is direct is judged in the zone of the magnetic cell, which is twice as large as the crystal's primitive cell and folds its bands.", "Excitations within a partly filled d shell can absorb light far below this gap.", "The remaining notes are on the crystal's structure and ground state.", "r²SCAN+U can choose the wrong magnetic order, or give one to a crystal that really has none."], "values": {"band_gap_eV": 5.03, "gap_type": "indirect, but nearly direct", "least_direct_gap_eV": 5.04, "sizes_of_the_largest_moments_within_atomic_spheres_μB": {"Co": 2.51}}, "structure": {"cell": {"a": 10.677, "b": 6.233, "c": 4.934}, "sites": [["Li", "4a", 0.0784, 0.243, 0], ["Li", "4a", 0.1621, 1.0006, 0.4997], ["Co", "4a", 0.1648, 0.4937, 0.4971], ["Si", "4a", 0.0861, 0.7502, 0.9927], ["O", "4a", 0.0588, 0.2469, 0.601], ["O", "4a", 0.0889, 0.7503, 0.6612], ["O", "4a", 0.1584, 0.5318, 0.0952], ["O", "4a", 0.1576, 0.9656, 0.1036]], "relaxed_in": "r²SCAN+U (U = 2.3 eV on Co)", "starting_structure": "a calculated one from the Materials Project"}, "ground_state": {"method": "r²SCAN+U", "program": "dft", "energy_above_hull_meV_per_atom": 0, "band_gap_eV": 4.04, "magnetic_order": "antiferromagnetic"}, "run_times": {"this_property": ["HSE06 single point with band energies (64 atoms, 12 k-points, bands at 7 k-points, spin-polarised): 3.2 min on 32 vCPUs (AMD EPYC)."]}}